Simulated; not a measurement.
{"formula": "CoNi2", "space_group": "Immm", "property": "barrier to an atom's migration", "of": {"atom": "Ni", "mechanism": "vacancy", "path": "the easiest that leads in all three directions"}, "method": {"name": "r²SCAN in a supercell, on paths from nudged elastic bands in the learned potential PET-OMat", "program": "The DFT code, with UPET 0.3.1 and ASE 3.30 for the paths", "known_error": "For vacancies in eight pure metals in our tests, plain r²SCAN missed measured barriers by 0.12 eV on average."}, "notes": ["The barrier is the least energy, above the lowest form of one isolated vacancy, at which the hops that were found join into one network in three directions. The energy to make the vacancy, its binding to other defects, and zero-point motion are left out.", "The supercell has 48 atoms and repeats every 8.6 Å, with the crystal's lattice held. The vacancy is neutral, since the crystal is a metal.", "Each energy has its own size correction, for the strain between the defect and its periodic copies, which the potential finds in a cell of 288 atoms.", "The search follows a limited number of forms and hops, and can miss a lower path.", "Fixed settings of the search for hops, unless a run says otherwise: BFGS relaxes the defect's forms to 0.015 eV/Å or for 150 steps, whichever comes first. Each hop is first relaxed halfway along, in up to 5 of the roomiest ways past the atoms in between. Only hops that may bear on a barrier, and a few more, get a band, by one of those ways. Another way gets one only if its middle lies below that band's top, so a lower way can be missed. A band starts with 5 to 9 images between its ends, and has springs of 1 eV/Å² and the improved tangent. FIRE moves it to 0.3 eV/Å or for 25 steps, and then, with its top image climbing and looser limits for the others, to 0.04 eV/Å or for 80 steps. A band that passes a resting place is split there. A top image that hasn't settled is then moved on its own, by BFGS. A hop is given up if its ends relax to other places, if over 0.12 eV/Å is left on its top image, or if an atom jumps over 2.2 Å between images. In a larger cell BFGS relaxes each form and saddle to 0.01 eV/Å or for 110 steps, with a saddle kept from moving along its unstable mode, or along its band if none is found. It counts as lost there if its fastest atom's distance to one of its 4 nearest neighbours changes by over 0.3 Å. Any band still running 120 minutes into the search is stopped, and so is any relaxation at 180 minutes.", "Fixed settings of the denser bands in PET-OMat: up to 12 hops that still have no saddle, and may decide the easiest path or the barrier that was asked for, get such bands from two starts, and keep the lower. Those have 7 to 35 images between their ends, whatever number the run has set, and springs of 5 eV/Å². FIRE moves them whole for up to 250 steps, and only then do their top images climb, by BFGS. They are given up 220 minutes into the search, and in this potential the search's other two limits on time are 180 minutes longer than usual.", "Fixed settings of DFT's correction of a hop: it takes up to 10 quasi-Newton steps, which start from the potential's force constants and move no atom over 0.2 Å. They end once the next is predicted to change the energy by under 0.02 eV, or 0.06 after the last that is allowed, and that change is added. A saddle whose first forces reach 0.15 eV/Å (rms) is also tested by a step off it, if any step is left.", "The remaining notes are on the crystal's structure and ground state.", "r²SCAN puts the magnetic metals Cr, Fe and Co too low in energy beside many of their compounds, so one that has been made can seem unstable, most of all where that element is among its competing phases.", "r²SCAN can give a metal moments that are too large, or that the real one lacks, and can choose the wrong order."], "caution": "Some of these results are doubtful; see the notes after them.", "values": {"barrier_in_all_three_directions_eV": 1.28, "hops_calculated_in_DFT": [{"between": "two Ni sites", "length_Å": 2.44, "direction": "along c", "saddle_above_the_lowest_form_eV": 1.2}, {"between": "two Ni sites", "length_Å": 2.48, "saddle_above_the_lowest_form_eV": 1.28}], "neighbours_of_the_moving_atom": {"at_the_limiting_saddle": "2 Co at 2.27 Å and 2 Ni at 2.28 Å", "nearest_other_atom_there": "Co at 2.66 Å", "nearest_Co_there_had_they_not_moved": "2.13 Å", "nearest_Co_when_it_is_on_its_lattice_site": "5 at 2.47 Å"}, "size_correction_in_the_barrier_eV": 0.02, "by_the_learned_potential_alone": {"barrier_in_all_three_directions_eV": 1.26, "energies_along_the_limiting_hop_without_size_correction_eV": [0.0, 0.3, 0.9, 1.23, 0.96, 0.33, 0.0], "limiting_hop_bows_by_Å": 0.0}}, "structure": {"cell": {"a": 2.444, "b": 3.525, "c": 7.354}, "sites": [["Co", "2a", 0, 0, 0], ["Ni", "4i", 0, 0, 0.334]], "relaxed_in": "r²SCAN", "starting_structure": "a calculated one from the Alexandria database"}, "ground_state": {"method": "r²SCAN", "program": "dft", "energy_above_hull_meV_per_atom": 6, "magnetic_order": "ferromagnetic"}, "notes_on_the_results": {"notes": ["The potential's own figures, the neighbours at the saddle and the size corrections come from structures that the learned potential PET-OMat relaxed and DFT didn't. The potential was trained on PBE.", "For the lowest vacancy, the limiting saddle and the other saddle, DFT's energy is that of a structure which the potential relaxed and DFT didn't, since DFT's forces on it were already small. Only hops between Ni's own sites were tried, though in an alloy a path through another element's may be lower.", "The supercell's net moment is 51.9 μB with the vacancy at rest, and 51.8 at the saddle, where the moving Ni has 0.9. Each was started from one pattern of spins, and other states of the spins or orbitals, which weren't searched, could shift the barrier.", "On the potential's vacancy and saddle, r²SCAN found forces of 0.07 eV/Å (rms), for which the change from relaxing, under 0.02 eV, was only estimated.", "Of 5 candidate hops, the potential has a finished band for 3. With no correction for the cell's size, it has the limiting hop's top at 1.23 eV. The lowest hop that this calculation left to the potential is one of 2.44 Å along a, with its top at 1.10 eV. Those with no finished band include one of 3.45 Å in the ac plane, whose roughly relaxed middle lies at 4.45 eV.", "The easiest path, which crosses the crystal along a, takes 1.16 eV, by a calculation that rests partly on structures which only the potential relaxed.", "For such a defect a potential can be much farther from DFT than for a simple ion in a salt. To the potential this lattice is squeezed, with a mean pressure of 4.0 GPa, which can shift its own values. PET-OMat takes no spins as input, and learned mostly from parallel ones.", "In the supercell the potential has 1.10 eV for the saddle that limits its own easiest path, and on the same structures, with no atom moved, a second potential, MACE-MPA-0, has 1.05 eV."]}, "run_times": {"this_property": ["The learned potential PET-OMat, relaxations and nudged elastic bands for a vacancy's hops, then single points of the smaller cell in MACE-MPA-0 (47 atoms, at least 3 paths, minima and saddles relaxed again with 287 atoms): 66 s on 16 vCPUs (Intel Xeon).", "The learned potential PET-OMat, finite-difference Hessian to precondition DFT's steps, 3 runs (47 atoms): 24 to 28 s each on 4 vCPUs (AMD EPYC), summing to 78 s.", "r²SCAN single point, 3 runs (47 atoms, 105 k-points, spin-polarised): 91 s to 3.5 min each on 16 vCPUs (AMD EPYC), summing to 7.7 min.", "Together these used 2.4 vCPU-hours."]}}